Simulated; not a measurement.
{"formula": "Hf4Mn3Ru", "space_group": "P4/mmm", "property": "plasma frequency and Fermi velocity", "method": {"name": "r²SCAN", "program": "The DFT code and BoltzTraP2 26.3.1", "known_error": "In our tests on 28 metals, its plasma frequencies missed the measured ones by 13% in the median and were mostly too high, most of all in the magnets Fe and FeSn, at 1.7 and 2.6 times the measured."}, "notes": ["BoltzTraP2 interpolated the bands from 162 irreducible k-points. The sums over the Fermi surface are at 300 K, without spin–orbit coupling. The plasma frequency is Drude's, unscreened. All electrons are taken to have one mean free path λ, which isn't calculated. Correlations that make electrons heavier are left out.", "These are the figures of the magnetic order that is given, and can change much with that order.", "The remaining notes are on the crystal's structure and ground state.", "r²SCAN can give a metal moments that are too large, or that the real one lacks, and can choose the wrong order.", "r²SCAN's large moments on Mn made several metals' volumes over 5% too large in our tests."], "caution": "The crystal's structure or ground state is in some doubt; see the notes after the results.", "structure": {"cell": {"a": 3.197, "c": 12.868}, "sites": [["Hf", "2g", 0, 0, 0.1363], ["Hf", "2g", 0, 0, 0.3731], ["Mn", "1c", 0.5, 0.5, 0], ["Mn", "2h", 0.5, 0.5, 0.2487], ["Ru", "1d", 0.5, 0.5, 0.5]], "relaxed_in": "r²SCAN", "starting_structure": "a calculated one from the Alexandria database"}, "values": {"plasma_frequency_eV": 3.39, "rms_fermi_velocity_1e5_m_per_s": 3.45, "resistivity_times_mean_free_path_1e-16_ohm_m2": 17.2, "lowest_plasma_frequency_eV": 2.56, "highest_plasma_frequency_eV": 3.73, "resistivity_times_mean_free_path_along_best_axis_1e-16_ohm_m2": 13.6, "resistivity_times_mean_free_path_along_worst_axis_1e-16_ohm_m2": 35.5, "spin_polarisation_of_current_percent": -7}, "ground_state": {"method": "r²SCAN", "program": "dft", "energy_above_hull_meV_per_atom": 101, "magnetic_order": "ferromagnetic", "kind_of_order_is_decided_in_this_method": false}, "notes_on_the_results": {"notes": ["The plasma frequency is 3.73 eV in the ab plane and 2.56 along c, with a root mean square of 3.39.", "The resistivity times λ is 13.6 × 10⁻¹⁶ Ω m² in the ab plane and 35.5 along c, with a harmonic mean of 17.2.", "The mean plasma frequency is 2.31 eV for the majority spin and 2.48 eV for the minority spin, which add in squares. In these sums the two spins have 0.12 and 0.49 states per eV and atom, with root-mean-square velocities of 5.32 and 2.81 × 10⁵ m/s. With one relaxation time, the current's spin polarisation is 7%, in favour of the minority spin.", "The remaining notes are on the crystal's structure and ground state.", "The magnetic order is undecided, since the lowest states are too close to rank with confidence."]}, "run_times": {"this_property": ["r²SCAN single point with band energies, 3 runs (8 atoms, 784 k-points, spin-polarised): from 20 s (bands at 72 k-points) to 29 s (bands at 162 k-points) on 16 vCPUs (AMD EPYC), summing to 72 s.", "BoltzTraP2, band interpolation and Boltzmann transport, 2 runs (8 atoms, 17 bands): 6 s (72 irreducible k-points) and 6 s (162 irreducible k-points) on 4 vCPUs (AMD EPYC).", "Together these used 20 vCPU-minutes."]}}